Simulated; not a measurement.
{"material": "amorphous SiO₂/largely crystalline HfO₂ with an oxide layer of 50% Ca and 50% U", "family": "dipole layers between amorphous silica and largely crystalline hafnia", "design": {"dopant": "U", "codopant": "Ca", "share": 50}, "added_cations_1e14_per_cm2": {"Ca": 3.63, "U": 3.63}, "method": "Learned potentials made this structure. NEP89 quenched the two films, and PET-MAD relaxed them, and then, with every mass set to 25 u, melted the middle of the stack at 5000 K, held it at 3200 K for 4.5 ps, cooled it to 1400 K in 9 ps and then to 100 K, and relaxed it. r²SCAN at 500 eV (PAW, Γ point, dipole correction) then relaxed it for up to 12 steps, towards 0.12 eV/Å. Atoms tagged 0 stayed where the potentials put them, and those tagged 2 moved as one body. The undoped stacks' and crystalline oxides' values were calculated beforehand in the DFT code, with the same PAW files. A threshold shift is the vacuum step of a blank, which is the same stack with a layer of HfO₂, less this stack's.", "check_against_measurements": "This method missed its check: for six elements, differences between mean shifts were 0.32 V off, where 0.25 was allowed and predicting no change gives 0.44. That supports a large change's direction, and not its size. The other quantities are unchecked. No measured shift was compared for Ca. No measured shift was compared for U.", "limits": "There is no silicon channel, gate metal or fixed charge, and the layer was put at the interface by hand. The potentials have no explicit long-range electrostatics. PET-MAD's energies favour large dipoles more than r²SCAN's do, so it probably exaggerates differences between layers. The slab's free faces can set its gap. The melt's height is fixed by an assumed volume for each oxide, which the added thickness mostly repeats.", "note": "This is one small glass. Its step scatters from glass to glass by 0.6 to 1.2 V, depending on the layer, so only the mean of many is a prediction. A state's shares are as the DFT code divides it among the atoms, and another division would give other shares.", "zero_of_the_shifts": "The blank only adds HfO₂ to HfO₂, which should shift nothing, yet its vacuum step lies 0.26 ± 0.05 V from that of the stack with no layer, for an unknown cause. So the zero of these shifts is unsure by about that much, and those from the blank were mostly more negative than the measured ones.", "threshold_shift_of_all_cells_V": {"mean": -0.321, "standard_error": 0.074, "cells": 124, "mean_from_the_stack_with_no_layer": -0.041}, "r2SCAN": {"vacuum_step_hafnia_less_silica_eV": -1.116, "slab_gap_eV": 1.609, "highest_filled_state_shares": {"O": 0.94, "Si": 0.04, "Hf": 0.01, "U": 0.0, "Ca": 0.0}, "lowest_empty_state_shares": {"O": 0.1, "Si": 0.0, "Hf": 0.0, "U": 0.9, "Ca": 0.0}, "threshold_shift_V": -0.506, "largest_force_left_eV_per_angstrom": 0.493, "dopants": {"Ca": {"effective_coordination_number": 5.29, "oxygen_bond_angstrom": 2.396, "share_of_its_oxygens_on_Si": 0.18, "share_of_its_oxygens_on_Hf": 0.77}, "U": {"effective_coordination_number": 5.02, "oxygen_bond_angstrom": 2.03, "share_of_its_oxygens_on_Si": 0.14, "share_of_its_oxygens_on_Hf": 0.67}}, "Si_O_Si_bridges": 41, "oxygens_on_one_Si": 13, "O_O_bonds": 0}, "structure_from_the_learned_potentials": {"cell_angstrom": [10.5, 10.5, 29.0], "elements": "O Si O Si O O O Si Si Si Si O O O O O O O Si O O O O O O O O Si Si O O O Si Si Si Si O O O O O Si O Si Si O O Si O O O Si Si Si O O Si O O O O O O O O O O Si Si O O Si O O O O Hf O Hf O Hf O O O O O O O Hf O O O O Hf O Hf Hf Hf Hf Hf O O O O O O O O Hf Hf O O O O O O O O Hf Hf O O Hf O Hf O O Hf O Hf O Hf O O Hf O Hf O Hf Hf O Hf O O O O O U U O O Ca O O O Ca Ca O U O O U Ca O O O O O", "tags": "111000110111011110001100110111010010110011110001111000000001000001000001122112111111121221121221221122221211112111222112122222222112112122121122111111111111111111111111", "positions_angstrom": [[0.615, 8.836, 15.857], [1.874, 3.058, 10.718], [6.019, 2.297, 9.723], [8.991, 2.382, 6.156], [5.299, 9.043, 7.055], [9.316, 6.219, 5.07], [8.285, 8.703, 15.769], [9.419, 2.315, 11.158], [4.609, 7.704, 7.638], [3.584, 3.123, 13.155], [4.963, 1.8, 10.893], [1.748, 10.318, 10.094], [9.418, 9.768, 7.418], [0.45, 2.356, 10.566], [6.891, 5.581, 9.386], [2.525, 2.102, 16.821], [5.556, 6.377, 11.498], [3.86, 3.095, 7.944], [1.38, 1.75, 6.515], [6.755, 5.609, 5.063], [3.609, 4.335, 14.18], [4.91, 7.588, 9.237], [10.026, 8.776, 5.069], [5.055, 3.831, 5.804], [6.894, 5.507, 13.849], [8.499, 1.621, 9.983], [8.08, 2.36, 7.51], [5.46, 6.159, 9.883], [9.374, 5.413, 11.302], [8.181, 6.418, 11.804], [10.437, 7.407, 7.268], [7.827, 3.742, 15.842], [5.292, 5.45, 5.736], [2.692, 6.386, 6.087], [2.598, 0.785, 9.176], [8.342, 5.941, 8.696], [5.146, 10.113, 14.729], [9.538, 5.541, 9.668], [0.071, 2.704, 6.428], [8.96, 0.892, 5.452], [4.28, 5.145, 9.432], [9.688, 8.342, 16.48], [0.241, 5.86, 11.994], [0.985, 9.036, 10.732], [9.948, 10.167, 5.92], [8.339, 5.241, 7.255], [8.464, 3.611, 5.237], [7.331, 1.674, 8.856], [0.102, 9.18, 12.104], [2.061, 7.96, 11.246], [1.963, 4.165, 9.554], [4.161, 2.634, 6.421], [5.199, 0.071, 7.57], [8.218, 5.172, 5.636], [0.951, 0.298, 5.917], [2.693, 2.35, 5.75], [10.4, 7.28, 5.637], [2.547, 5.174, 7.18], [3.906, 0.121, 8.549], [10.425, 8.604, 9.592], [8.208, 7.57, 8.537], [5.4, 6.366, 7.103], [3.919, 6.022, 5.053], [6.625, 0.3, 8.278], [1.715, 1.569, 8.079], [3.147, 1.964, 10.252], [4.995, 1.237, 6.444], [9.597, 8.398, 8.268], [3.162, 4.442, 8.508], [3.12, 7.67, 6.981], [1.366, 6.71, 5.235], [6.77, 6.576, 12.628], [5.327, 2.675, 16.09], [1.906, 9.743, 23.943], [1.907, 6.245, 23.947], [9.439, 1.528, 12.543], [4.333, 4.487, 19.792], [1.904, 2.742, 23.943], [2.789, 7.878, 15.797], [0.398, 6.729, 19.951], [6.22, 8.606, 15.427], [0.744, 4.203, 17.66], [2.225, 3.395, 12.233], [2.12, 8.055, 18.006], [7.626, 1.252, 16.41], [4.311, 4.495, 21.934], [9.785, 6.938, 14.379], [9.561, 4.5, 21.932], [3.057, 7.993, 23.519], [5.521, 6.197, 20.15], [8.381, 6.213, 20.026], [9.564, 7.992, 21.934], [9.935, 4.277, 14.513], [3.053, 0.993, 23.516], [6.832, 0.995, 22.13], [0.784, 7.532, 12.96], [0.471, 9.743, 22.414], [5.722, 6.244, 22.418], [1.251, 6.106, 18.088], [9.57, 0.873, 19.828], [9.558, 0.999, 21.931], [1.586, 4.495, 22.129], [9.597, 9.747, 23.882], [9.595, 2.747, 23.883], [0.166, 1.058, 18.091], [9.599, 6.244, 23.889], [2.507, 7.934, 13.858], [8.202, 9.693, 20.211], [1.39, 9.942, 17.673], [1.43, 2.576, 18.494], [6.836, 4.496, 22.128], [3.04, 2.876, 19.649], [0.26, 2.484, 20.24], [5.332, 9.833, 20.183], [4.307, 0.994, 21.933], [7.158, 6.244, 23.946], [4.348, 9.746, 23.891], [2.631, 0.179, 19.106], [6.697, 9.96, 18.716], [8.303, 0.995, 23.515], [7.432, 7.972, 18.622], [4.348, 6.242, 23.887], [8.307, 7.994, 23.518], [1.591, 7.994, 22.127], [3.054, 4.492, 23.517], [7.155, 2.746, 23.944], [6.838, 7.993, 22.129], [5.718, 2.746, 22.417], [7.157, 9.743, 23.944], [4.205, 1.153, 19.824], [7.786, 1.293, 18.966], [5.719, 9.743, 22.418], [7.864, 4.081, 18.454], [5.393, 4.584, 18.046], [0.468, 2.745, 22.414], [4.673, 7.288, 15.608], [8.305, 4.495, 23.517], [1.582, 0.994, 22.127], [4.054, 1.065, 15.761], [0.47, 6.246, 22.418], [5.502, 2.776, 20.284], [6.956, 5.953, 18.64], [4.313, 8.0, 21.936], [4.345, 2.744, 23.886], [4.778, 2.941, 12.032], [5.282, 1.061, 18.114], [7.106, 2.046, 13.761], [8.692, 5.527, 15.3], [8.698, 1.904, 14.527], [2.894, 9.942, 16.305], [10.34, 1.752, 15.271], [5.236, 5.055, 15.476], [9.843, 6.795, 17.13], [5.699, 9.13, 17.256], [2.874, 5.731, 19.236], [3.709, 7.954, 19.722], [4.362, 9.007, 12.503], [0.227, 9.683, 20.271], [9.275, 7.976, 19.777], [9.818, 9.177, 17.918], [4.95, 0.302, 11.319], [6.772, 2.691, 17.543], [1.606, 3.792, 15.397], [3.338, 1.773, 14.041], [2.072, 6.053, 16.221], [7.161, 6.228, 16.509], [8.962, 3.848, 11.5], [6.388, 8.0, 13.31]]}, "structure_after_r2SCAN": {"cell_angstrom": [10.5, 10.5, 29.0], "elements": "O Si O Si O O O Si Si Si Si O O O O O O O Si O O O O O O O O Si Si O O O Si Si Si Si O O O O O Si O Si Si O O Si O O O Si Si Si O O Si O O O O O O O O O O Si Si O O Si O O O O Hf O Hf O Hf O O O O O O O Hf O O O O Hf O Hf Hf Hf Hf Hf O O O O O O O O Hf Hf O O O O O O O O Hf Hf O O Hf O Hf O O Hf O Hf O Hf O O Hf O Hf O Hf Hf O Hf O O O O O U U O O Ca O O O Ca Ca O U O O U Ca O O O O O", "tags": "111000110111011110001100110111010010110011110001111000000001000001000001122112111111121221121221221122221211112111222112122222222112112122121122111111111111111111111111", "positions_angstrom": [[0.736, 8.418, 15.129], [1.912, 3.014, 10.718], [6.037, 2.348, 9.623], [8.991, 2.382, 6.156], [5.299, 9.043, 7.055], [9.316, 6.219, 5.07], [8.458, 8.719, 15.601], [9.46, 2.309, 11.084], [4.609, 7.704, 7.638], [3.712, 2.967, 13.076], [5.017, 1.81, 10.79], [1.778, 10.265, 10.096], [9.418, 9.768, 7.418], [0.493, 2.324, 10.505], [6.894, 5.56, 9.364], [2.672, 1.652, 16.754], [5.618, 6.378, 11.473], [3.86, 3.095, 7.944], [1.38, 1.75, 6.515], [6.755, 5.609, 5.063], [3.698, 4.136, 14.137], [4.925, 7.592, 9.232], [10.026, 8.776, 5.069], [5.055, 3.831, 5.804], [7.013, 5.325, 13.669], [8.508, 1.602, 9.956], [8.08, 2.36, 7.51], [5.475, 6.159, 9.861], [9.477, 5.405, 11.247], [8.253, 6.41, 11.671], [10.437, 7.407, 7.268], [7.851, 3.49, 15.58], [5.292, 5.45, 5.736], [2.692, 6.386, 6.087], [2.587, 0.758, 9.169], [8.342, 5.941, 8.696], [5.47, 9.928, 14.775], [9.589, 5.533, 9.608], [0.071, 2.704, 6.428], [8.96, 0.892, 5.452], [4.291, 5.15, 9.417], [9.918, 8.171, 16.078], [0.302, 5.827, 12.027], [0.926, 9.023, 10.724], [9.948, 10.167, 5.92], [8.339, 5.241, 7.255], [8.464, 3.611, 5.237], [7.343, 1.67, 8.826], [0.184, 9.219, 12.17], [1.839, 7.782, 11.096], [2.002, 4.159, 9.598], [4.161, 2.634, 6.421], [5.199, 0.071, 7.57], [8.218, 5.172, 5.636], [0.951, 0.298, 5.917], [2.693, 2.35, 5.75], [10.4, 7.28, 5.637], [2.547, 5.174, 7.18], [3.906, 0.121, 8.549], [10.29, 8.726, 9.635], [8.208, 7.57, 8.537], [5.4, 6.366, 7.103], [3.919, 6.022, 5.053], [6.625, 0.3, 8.278], [1.715, 1.569, 8.079], [3.185, 1.926, 10.231], [4.995, 1.237, 6.444], [9.597, 8.398, 8.268], [3.162, 4.442, 8.508], [3.12, 7.67, 6.981], [1.366, 6.71, 5.235], [6.885, 6.489, 12.536], [5.434, 2.61, 15.992], [2.159, 9.717, 23.612], [2.16, 6.219, 23.617], [9.51, 1.481, 12.444], [4.527, 4.439, 19.491], [2.157, 2.716, 23.613], [2.962, 7.717, 15.458], [0.664, 6.647, 19.593], [6.433, 8.29, 15.418], [0.884, 4.09, 17.253], [2.269, 3.207, 12.262], [2.329, 7.954, 17.549], [7.726, 1.022, 16.402], [4.564, 4.469, 21.603], [9.618, 6.695, 14.182], [9.813, 4.475, 21.602], [3.309, 7.968, 23.188], [5.724, 6.182, 19.81], [8.602, 6.246, 19.746], [9.817, 7.967, 21.604], [9.98, 3.975, 14.288], [3.306, 0.967, 23.186], [7.084, 0.97, 21.8], [0.902, 7.562, 12.961], [0.723, 9.717, 22.083], [5.974, 6.219, 22.088], [1.429, 6.017, 17.681], [9.772, 0.872, 19.561], [9.81, 0.974, 21.6], [1.839, 4.469, 21.798], [9.85, 9.721, 23.551], [9.848, 2.722, 23.553], [0.398, 0.997, 17.889], [9.852, 6.219, 23.559], [2.818, 7.88, 13.499], [8.449, 9.677, 19.821], [1.736, 9.982, 17.341], [1.591, 2.582, 18.244], [7.088, 4.47, 21.797], [3.256, 2.751, 19.364], [0.469, 2.503, 19.948], [5.682, 9.823, 19.898], [4.56, 0.968, 21.603], [7.411, 6.218, 23.616], [4.601, 9.72, 23.561], [2.972, -0.174, 18.873], [6.963, 9.892, 18.381], [8.555, 0.969, 23.185], [7.862, 7.969, 18.19], [4.601, 6.216, 23.556], [8.56, 7.968, 23.187], [1.844, 7.968, 21.797], [3.306, 4.466, 23.187], [7.407, 2.721, 23.614], [7.091, 7.967, 21.799], [5.97, 2.72, 22.087], [7.41, 9.718, 23.614], [4.404, 1.047, 19.523], [7.948, 1.375, 18.847], [5.972, 9.718, 22.088], [8.135, 4.146, 18.053], [5.653, 4.543, 17.778], [0.721, 2.719, 22.084], [4.817, 7.069, 15.368], [8.558, 4.469, 23.186], [1.835, 0.968, 21.796], [4.334, 0.879, 15.635], [0.723, 6.22, 22.087], [5.736, 2.712, 19.851], [7.195, 5.973, 18.347], [4.566, 7.974, 21.606], [4.597, 2.718, 23.555], [4.858, 2.965, 11.916], [5.449, 0.832, 17.767], [7.164, 1.6, 13.689], [8.78, 5.24, 15.113], [8.775, 1.557, 14.436], [3.034, 9.779, 15.838], [10.437, 1.47, 15.169], [5.358, 4.887, 15.314], [9.963, 6.649, 16.831], [5.716, 8.675, 17.334], [3.051, 5.481, 18.731], [4.176, 8.056, 19.128], [4.712, 9.114, 12.602], [0.445, 9.666, 19.939], [9.608, 7.949, 19.425], [10.311, 9.044, 17.45], [5.088, 0.322, 11.235], [6.907, 2.641, 17.431], [1.636, 3.645, 15.06], [3.63, 1.557, 13.875], [2.112, 5.913, 15.786], [7.261, 6.223, 16.211], [9.025, 3.836, 11.436], [6.594, 7.881, 13.313]]}, "run_times": ["melt and quench of 2 cells with the learned potential PET-MAD, 64 runs (168 atoms): 3,967 to 7,503 s each on 4 vCPUs (AMD EPYC).", "r²SCAN relaxation, 128 runs (168 atoms): 435 to 2,648 s each on 16 vCPUs (AMD EPYC, Intel Xeon).", "HSE06 single point, 4 runs (168 atoms): 721 to 2,052 s each on 16 vCPUs (AMD EPYC, Intel Xeon)."]}